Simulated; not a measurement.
{"formula": "C2H9N4O5P", "space_group": "P-1", "property": "relaxed structure and formation energy", "method": {"name": "r²SCAN+rVV10", "program": "dft", "known_error": "On molecular and organic crystals with hydrogen in our tests, none with a Hubbard U, it put 14 formation energies 0.1 eV per atom below their measured enthalpies, and made volumes 5% too small, on average. Its competing phases and elements may have used any of our builds. Put on one zero, their energies agreed within 0.13 meV per atom in nine of ten, but about one magnetic run in fifty ended in another state."}, "notes": ["A learned potential took the relaxation's first steps, and DFT finished it. No distortion of lower symmetry was looked for, except any that an order of spins or orbitals brings, so the crystal may be unstable against one.", "The hull is built from a list of measured and predicted phases of these elements, in the same method. Most of those were relaxed by a learned potential and then loosely by DFT, which in a few left the potential's cell as it was.", "The formation energy leaves out zero-point energy, which matters with so much hydrogen, and in our tests those of compounds rich in N–H bonds lay 0.06 to 0.19 eV per atom below their measured enthalpies.", "The cohesive energy is relative to free atoms, and not to free molecules.", "The groups are judged by their atoms' distances, and leave out bonds to metals.", "A label such as C1 counts that element's sites, in the structure's order.", "The formation energy is relative to graphite, H₂ molecules, black P (measured enthalpies usually start from red P or else from white P, which lies higher), O₂ molecules and N₂ molecules.", "Our list of phases has no other structure of this formula, so none was compared.", "In a crystal of molecules, the gap in r²SCAN+rVV10 was typically 35 to 45% narrower than by G₀W₀ in our tests."], "structure": {"cell": {"a": 6.591, "b": 8.212, "c": 8.34, "alpha": 61.78, "beta": 75.69, "gamma": 82.38}, "sites": [["C", "2i", 0.0708, 0.0831, 0.2791], ["C", "2i", 0.1643, 0.0807, 0.779], ["H", "2i", 0.0612, 0.6998, 0.6653], ["H", "2i", 0.0726, 0.3258, 0.7746], ["H", "2i", 0.1205, 0.7993, 0.2331], ["H", "2i", 0.2067, 0.2556, 0.3283], ["H", "2i", 0.2384, 0.8443, 0.7561], ["H", "2i", 0.3129, 0.5007, 0.4811], ["H", "2i", 0.3851, 0.1691, 0.8501], ["H", "2i", 0.4761, 1.0052, 0.7733], ["H", "2i", 0.5165, 0.6681, 0.9675], ["P", "2i", 0.4537, 0.5326, 0.744], ["O", "2i", 0.2255, 0.9836, 0.2667], ["O", "2i", 0.2848, 0.5405, 0.6466], ["O", "2i", 0.3213, 0.4663, 0.3775], ["O", "2i", 0.4453, 0.6863, 0.7973], ["O", "2i", 0.4328, 0.3392, 0.9241], ["N", "2i", 0.0211, 0.2067, 0.791], ["N", "2i", 0.0701, 0.2248, 0.3155], ["N", "2i", 0.1217, 0.944, 0.7455], ["N", "2i", 0.3544, 0.0832, 0.8028]], "relaxed_in": "r²SCAN+rVV10", "before_relaxation": {"source": "a calculated one from the Materials Project", "space_group": "P-1", "cell": {"a": 6.745, "b": 8.353, "c": 8.538, "alpha": 66.38, "beta": 75.58, "gamma": 81.34}, "sites": [["C", "2i", 0.0753, 0.0897, 0.2751], ["C", "2i", 0.1577, 0.0731, 0.7793], ["H", "2i", 0.0539, 0.6864, 0.6774], ["H", "2i", 0.0663, 0.32, 0.7702], ["H", "2i", 0.1226, 0.8052, 0.2356], ["H", "2i", 0.2039, 0.2571, 0.3349], ["H", "2i", 0.2257, 0.829, 0.7722], ["H", "2i", 0.3206, 0.4785, 0.4907], ["H", "2i", 0.387, 0.1681, 0.8319], ["H", "2i", 0.461, 0.9848, 0.7799], ["H", "2i", 0.4941, 0.6624, 0.9876], ["P", "2i", 0.45, 0.5268, 0.7496], ["O", "2i", 0.2271, 0.9846, 0.2688], ["O", "2i", 0.2829, 0.5223, 0.6598], ["O", "2i", 0.3325, 0.451, 0.3819], ["O", "2i", 0.4201, 0.6701, 0.8229], ["O", "2i", 0.4606, 0.3403, 0.9053], ["N", "2i", 0.0189, 0.2037, 0.7833], ["N", "2i", 0.0738, 0.2317, 0.3114], ["N", "2i", 0.112, 0.9312, 0.7566], ["N", "2i", 0.3468, 0.0741, 0.7995]]}}, "values": {"formation_energy_eV_per_atom": -0.918, "energy_above_hull_meV_per_atom": 25, "cohesive_energy_eV_per_atom": 4.41, "band_gap_eV": 5.3, "gap_is_direct": false, "least_direct_gap_eV": 5.32, "density_g_per_cm3": 1.72, "volume_Å3_per_atom": 9.17, "magnetic_order": "none", "covalent_groups_of_non_metals_per_formula_unit": {"C2H7N4O": 1, "H2PO4": 1}, "dimensions_of_bonding": 0, "is_polar": false, "nearest_neighbours_Å": {"H–N": 1.01, "H–O": 1.01, "C–O": 1.23, "C–N": 1.32, "P–O": 1.51}, "neighbours": {"C1": "1 O at 1.23 Å and 2 N at 1.33 and 1.40 Å", "C2": "3 N (1 at 1.32, 1 at 1.33 and 1 at 1.36 Å)", "H1, H3, H7 and H8": "1 N at 1.01 to 1.02 Å, facing 1 O at 1.86 to 1.92 Å (N–H···O 129 to 176°)", "H2 and H4": "1 N at 1.01 Å, facing 1 O at 2.08 to 2.21 Å (N–H···O 137 to 152°)", "H5": "1 N at 1.03 Å, facing 1 O at 1.73 Å (N–H···O 171°)", "H6 and H9": "1 O at 1.01 to 1.02 Å, facing 1 O at 1.53 to 1.54 Å (O–H···O 175 to 178°)", "P": "4 O (2 at 1.51, 1 at 1.57 and 1 at 1.58 Å)", "O1": "1 C at 1.23 Å", "O2 and O4": "1 P at 1.51 Å", "O3 and O5": "1 H at 1.01 to 1.02 Å and 1 P at 1.57 to 1.58 Å", "N1, N2 and N4": "2 H at 1.01 to 1.02 Å (117 to 121° apart) and 1 C at 1.32 to 1.33 Å", "N3": "1 H at 1.03 Å and 2 C at 1.36 and 1.40 Å (C–N–C 126°)"}, "lowest_mixture_of_other_formulas": [{"formula": "(NH4)2HPO4", "space_group": "P2_1/c", "share_of_atoms": 0.508, "formation_energy_eV_per_atom": -1.097, "structure_is_from": "the Materials Project"}, {"formula": "C3H3O3N3", "space_group": "C2/c", "share_of_atoms": 0.191, "formation_energy_eV_per_atom": -0.711, "structure_is_from": "the Materials Project"}, {"formula": "NH4H2PO4", "space_group": "Fdd2", "share_of_atoms": 0.191, "formation_energy_eV_per_atom": -1.296, "structure_is_from": "the Materials Project"}, {"formula": "N2", "space_group": "P4_2/mnm", "share_of_atoms": 0.064, "formation_energy_eV_per_atom": -0.047, "structure_is_from": "the Materials Project"}, {"formula": "C", "share_of_atoms": 0.048}], "energy_above_that_mixture_meV_per_atom": 25}, "notes_on_the_results": {"notes": ["Through its 1 O and 2 N, C1 shares a corner with 1 C (C–N–C 126°). Through its 3 N, C2 shares a corner with 1 C (C–N–C 126°). Through its 4 O, P shares no corner.", "The strongest bonds, judged by their lengths, form separate C₂H₇ON₄ and H₂PO₄ groups, and the shortest contact between those is H–O at 1.53 Å. That joins two of one kind of part, and not parts of different kinds. Between atoms other than H it is O–O at 2.54 Å.", "The relaxed crystal is itself among the listed phases, one from the Materials Project, and the Materials Project or the COD lists a sample in its space group.", "No moments survive from a start with parallel spins.", "The band gap is indirect, from Γ to the zone-boundary point k = (0.5, 0.5, 0). The least direct gap lies at the zone-boundary point k = (0.5, 0.5, 0). Here k is in the reciprocal axes of the conventional cell."]}, "run_times": {"relaxation_and_ground_state": ["The learned potential PET-MAD, first guess at the structure, which DFT may not use (42 atoms): 24 s on 4 vCPUs (AMD EPYC).", "r²SCAN+rVV10 single point (42 atoms, 36 k-points, spin-polarised): 14 s on 16 vCPUs (AMD EPYC).", "r²SCAN+rVV10 relaxation, 3 runs (42 atoms): from 11 s (36 k-points, 2 steps) to 42 s (36 k-points, 15 steps) on 16 vCPUs (AMD EPYC), summing to 74 s.", "r²SCAN+rVV10 single point with band energies, 3 runs (42 atoms, 36 k-points): from 9 s (bands at 30 k-points) to 20 s (bands at 117 k-points) on 16 vCPUs (AMD EPYC), summing to 43 s.", "Together these used 37 vCPU-minutes."]}}